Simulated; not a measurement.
{"formula": "W3Co3N", "space_group": "Fd-3m", "property": "magnetic moments under pressure", "method": {"name": "r²SCAN, from cells of slightly less and more volume with the shape and atoms relaxed, at 0 K", "program": "dft", "known_error": "In our tests of r²SCAN on three strongly magnetic metals, the net moment's fall with pressure was within 12% of the measured one in two of them, but three times too small in YFe₂, and in 29 crystals whose d ln m/d ln V was 1 or more, another meta-GGA found no magnetic order in half, and typically differed by a factor of two in the rest."}, "notes": ["The values leave out spin–orbit coupling.", "The remaining notes are on the crystal's structure and ground state.", "r²SCAN can give a metal moments that are too large, or that the real one lacks, and can choose the wrong order.", "r²SCAN puts the magnetic metals Cr, Fe and Co too low in energy beside many of their compounds, so this crystal's energy above the hull may be too high."], "caution": "Some of these results are doubtful; see the notes after them.", "values": {"log_moment_slope_with_log_volume": null, "hydrostatic_bulk_modulus_GPa": 291}, "structure": {"origin_choice": 2, "cell": {"a": 10.999}, "sites": [["W", "48f", 0.425, 0.125, 0.125], ["Co", "16c", 0, 0, 0], ["Co", "32e", 0.2054, 0.2054, 0.2054], ["N", "16d", 0.5, 0.5, 0.5]], "relaxed_in": "r²SCAN", "starting_structure": "a calculated one from the Materials Project"}, "ground_state": {"method": "r²SCAN", "program": "dft", "energy_above_hull_meV_per_atom": 81, "magnetic_order": "ferromagnetic"}, "notes_on_the_results": {"notes": ["With 2% less and more volume (steps of 0.02 in ln V), and the shape and atoms relaxed, in the same magnetic order, the pressure changes by +5.83 and −5.82 GPa, which is a bulk modulus of 291 GPa.", "The integral of the spin density's size, which is 0.89 μB per atom, changes by −7.20% when squeezed and by +3.04% when stretched. Those make no single slope, as where the spin state changes. The squeezed side alone gives a d ln m/d ln V of 3.60 and the stretched side 1.52, and neither counts as a result."]}, "run_times": {"this_property": ["r²SCAN relaxation in a fixed cell, 3 runs (28 atoms, 7×7×7 k-mesh, spin-polarised): from 52 s (4 steps) to 81 s (6 steps) on 16 vCPUs (AMD EPYC), summing to 3.2 min."]}}